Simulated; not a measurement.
{"formula": "Ba2Cu2Cd2S5", "space_group": "C2/m", "property": "orbital make-up of the electronic states", "method": {"name": "r²SCAN, with Löwdin's projections of the states", "program": "our DFT code", "known_error": "In our tests on 61 crystals, our DFT code and VASP agreed within 0.05 eV on a centre and 1 point on a share nine times in ten, but another choice of orbitals often changes a share by 10 to 60% of itself, and typically moves a centre by 0.1 eV, or by 0.3 for an early metal's d and 0.7 for a metal's p."}, "notes": ["Our DFT code projects the states on free atoms' orbitals, made orthogonal by Löwdin's method, and our own script averages over energy, so counts and shares are approximate.", "A shell's centre is the mean energy of the middle 80% of its filled states, over all its element's atoms, and its marks are the means around their 10% and 90% points. Its count includes its share of the bonds, so a formally empty shell has one too.", "In our tests against measurement (in arXiv:1505.05245 and arXiv:2007.11150), r²SCAN put the d states of Zn and Cd 1.6 to 3.2 eV too high.", "Energies are from the valence-band top, and states are counted down to −12 eV, or −17 for Ba 5p, Cd 4d and S 3p. A shell may have gaps between its marks, so its centre is a mean and needn't be a level. Weight in a distant band can pull a mark far out, and the centre too.", "The shares of the highest filled and the lowest empty state are means over any states that are degenerate with them. Those within 0.3 eV can differ, since a flatter band nearby can outweigh that state.", "The empty d shell of Ba is projected on for the shares, and not for the counts.", "The d shell of Ba is wide enough to take in part of the neighbours' states, so its weight in the filled states can be too high.", "These states are calculated without spin–orbit coupling, which would split Ba 5p.", "The remaining notes are on the crystal's structure and ground state.", "r²SCAN puts Cu's and Ag's filled d levels too high, so such a compound's gap is typically 0.6 to 1.1 eV too narrow, and can close."], "caution": "Some of these results are doubtful; see the notes after them.", "values": {"filled_shells": {"Ba 5p": {"electrons_per_atom": 6.0, "centre_eV": -13.11, "lower_mark_eV": -14.0, "upper_mark_eV": -12.3}, "Cu 3d": {"electrons_per_atom": 9.8, "centre_eV": -1.85, "lower_mark_eV": -3.6, "upper_mark_eV": -0.8}, "Cd 4d": {"electrons_per_atom": 10.0, "centre_eV": -8.76, "lower_mark_eV": -9.0, "upper_mark_eV": -8.4}, "S 3p": {"electrons_per_atom": 5.3, "centre_eV": -3.08, "lower_mark_eV": -5.2, "upper_mark_eV": -1.1}}, "shares_within_0.3_eV_of_the_valence_band_top_percent": {"S 3p": 48, "Cu 3d": 45, "Ba 5d": 3, "the rest": 5}, "shares_within_0.3_eV_of_the_conduction_band_bottom_percent": {"Ba 5d": 27, "S 3p": 13, "Cu 3d": 4, "the rest": 56}, "shares_of_the_highest_filled_state_percent": {"S 3p": 56, "Cu 3d": 37, "Ba 5d": 2, "Cd 4d": 1, "the rest": 4}, "shares_of_the_lowest_empty_state_percent": {"S 3p": 11, "Cu 3d": 5, "Ba 5d": 3, "the rest": 80}}, "structure": {"cell": {"a": 14.717, "b": 4.102, "c": 9.204, "beta": 113.58}, "sites": [["Ba", "4i", 0.3298, 0, 0.8038], ["Cu", "4i", 0.3759, 0, 0.4533], ["Cd", "4i", 0.0503, 0, 0.7572], ["S", "2a", 0, 0, 0], ["S", "4i", 0.1285, 0, 0.4409], ["S", "4i", 0.3369, 0, 0.1852]], "relaxed_in": "r²SCAN", "starting_structure": "a calculated one from the Open Quantum Materials Database"}, "ground_state": {"method": "r²SCAN", "program": "our DFT code", "energy_above_hull_meV_per_atom": 9, "magnetic_order": "none"}, "notes_on_the_results": {"notes": ["The highest energy at which Ba 5p holds most of the states is −12.28 eV, and the next band begins 0.25 eV above that.", "The rest of the states lies in shells that aren't named, such as most elements' outer s, or in no orbital, as between the atoms. At the conduction-band bottom it is so large that the named shells are a poor description. Most metals' empty p shells aren't projected on, so their neighbours' counts and shares take in part of that weight."]}, "run_times": {"this_property": ["Our DFT code, r²SCAN single point with density of states, 2 runs (11 atoms, 147 k-points, 1,372-point k-mesh for the density of states): 37 to 39 s each on 16 vCPUs (AMD EPYC).", "Of these, the runs added for the analysis of the shells (methods run: r²SCAN) used 9.9 vCPU-minutes.", "Of these, the runs added for the analysis of the band edges (methods run: r²SCAN) used 10 vCPU-minutes.", "A calculation may also rest on runs that weren't added for it."]}}